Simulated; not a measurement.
{"formula": "AgBiP2Se6", "space_group": "R-3", "property": "the gap, split-off energies, and Rashba and valley splittings of an insulator", "method": {"name": "a study of the band edges with spin–orbit coupling, starting from the crystal as relaxed in r²SCAN+rVV10", "program": "dft", "settings": {"functional": "r2SCAN"}, "run_in": "r²SCAN with spin–orbit coupling", "as_run": ["The DFT code calculated the crystal again in r²SCAN with spin–orbit coupling, self-consistently and with no atom moved."], "in_general": "The DFT code finds the band edges self-consistently with spin–orbit coupling, on the ground state's structure. A Rashba or other linear coefficient is half the slope at which the spins' branches part, from where time reversal joins them. In r²SCAN, split-off energies lie typically 5% under the measurements in Carrier and Wei (arXiv:cond-mat/0403409). One giant Rashba splitting matches Sakano's photoemission (arXiv:1205.3005). The gaps are too narrow. The DFT code gives the levels and spins. Our own scripts take their differences and slopes, and take the crystal field out of a split-off energy by Hopfield's model."}, "notes": ["The DFT code calculated the crystal again in r²SCAN with spin–orbit coupling, self-consistently and with no atom moved.", "The crystal has an inversion, which with time reversal keeps every level twofold, so no band's spins are split."], "structure": {"cell": {"a": 6.665, "c": 40.044}, "sites": [["Ag", "6c", 0, 0, 0.0932], ["Bi", "6c", 0, 0, 0.4125], ["P", "6c", 0, 0, 0.2223], ["P", "6c", 0, 0, 0.2789], ["Se", "18f", 0.0009, 0.3746, 0.6274], ["Se", "18f", 0.0113, 0.6475, 0.8716]], "relaxed_in": "r²SCAN+rVV10", "starting_structure": "a measured one from the Crystallography Open Database"}, "values": {"band_gap_with_spin–orbit_coupling_in_r²SCAN_in_eV": 1.29, "split-off_energy_of_the_valence_edge_in_r²SCAN_in_eV": null, "spin_splitting_at_the_valence_edge_in_r²SCAN_in_meV": 0, "linear_coefficient_of_the_valence_edge's_spin_splitting_in_r²SCAN_in_eV_Å": 0, "share_of_Rashba's_pattern_in_the_valence_edge's_spins_in_r²SCAN_in_%": 0, "share_of_the_valence_edge's_spins_on_one_axis_in_r²SCAN_in_%": null, "overall_share_of_the_valence_edge's_spins_on_one_axis_in_r²SCAN_in_%": null, "split-off_energy_of_the_conduction_edge_in_r²SCAN_in_eV": null, "spin_splitting_at_the_conduction_edge_in_r²SCAN_in_meV": 0, "linear_coefficient_of_the_conduction_edge's_spin_splitting_in_r²SCAN_in_eV_Å": 0, "share_of_Rashba's_pattern_in_the_conduction_edge's_spins_in_r²SCAN_in_%": 0, "share_of_the_conduction_edge's_spins_on_one_axis_in_r²SCAN_in_%": null, "overall_share_of_the_conduction_edge's_spins_on_one_axis_in_r²SCAN_in_%": null, "valley_splitting_of_the_valence_edge_in_r²SCAN_in_meV": 0}, "notes_on_the_results": {"notes": ["Band gap with the coupling: 1.29 eV, indirect, from a point near k = (0.03, 0.11, 0) to Γ, against 1.66 eV without it. At the conduction edge's k-point the direct gap is only 15 meV wider. Here k is in the reciprocal axes of the conventional cell.", "Without the coupling, neither edge is a threefold level that lies clear of the other bands, so no split-off energy is given."]}, "run_times": {"this_calculation": ["r²SCAN single point (20 atoms, 25 k-points): 11 s on 4 vCPUs (AMD EPYC).", "r²SCAN single point (20 atoms, 98 k-points): 10 s on 16 vCPUs (AMD EPYC).", "r²SCAN single point with band energies, 3 runs (20 atoms, 25 k-points): from 8 s (bands at 19 k-points) to 10 s (bands at 41 k-points) on 16 vCPUs (AMD EPYC), summing to 27 s.", "r²SCAN+SOC single point with band energies (20 atoms, 25 k-points, with a search for the band edges over many further k-points): 24 s on 16 vCPUs (AMD EPYC).", "Together these used 17 vCPU-minutes."]}}